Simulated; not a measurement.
{"fragment": "MoO2(NH)Br", "formula": "MoHNO2Br", "face": "β-Mo₂N(001)", "about": "Part of a network of reactions for the thermal atomic layer deposition of Mo2N on itself. The slab was cut from the crystal at rev-vdW-DF2's lattice (a = 4.244, c = 7.987 Å), and is 10.3 Å thick, with its lowest 67% of atoms held and Mo and N outermost. In rev-vdW-DF2 it had the lowest surface energy of 12 endings with the film's own formula, of 8 low-index faces that aren't polar, each in its smallest cell. In rev-vdW-DF2's tests of this slab with Cl, CO and an adatom, a finer k-mesh than the energies' moved an energy of adsorption by up to 0.03 eV (1.3%), a wider cell (where the site was the same) by 0.01 eV (0.4%), and more held layers by 0.01 eV (0.6%), where the percentages are of those energies' mean size. In rev-vdW-DF2 3.5% of the bulk crystal's phonon modes are imaginary, down to 125i cm⁻¹, so it may distort, though this slab didn't. By that functional's static energies this ending would take up more N wherever the film is stable, so a lone fragment here binds to a face that would probably be partly covered. Vibrations are taken on a rigid slab, so by the reduced mass the stretch of a bond to one of its N, other than H's, can be a quarter or more too low. The film is taken to be this form of the crystal, though it may grow in another, or be amorphous.", "method": "Plane-wave PAW DFT. rev-vdW-DF2 made the structures and vibrations, from starts that learned potentials proposed, and r²SCAN+rVV10, optB88-vdW and RPBE are single points on those structures. optB88-vdW is close kin to rev-vdW-DF2, so their agreement shows little, and RPBE has no dispersion, so it binds large fragments too weakly. A star marks what is adsorbed. Each fragment is alone in its cell on a clean face, where a film that grows is crowded and rough. Energies are electronic, with no zero-point energy unless they say so. The slab is Mo72N36, with its lowest 72 atoms held, in a cell of 1.08 nm² by 25 Å, with a dipole correction. Its k-mesh is 2×2 shifted for structures and 3×3 shifted for energies, which are extrapolated from a Gaussian smearing of 0.2 eV. Each energy had a search for lower electronic states. rev-vdW-DF2's also tested for a magnet, and the other methods have spin only where it found one. Free molecules and solids were relaxed in rev-vdW-DF2 too, in cells and meshes of their own, and each method has one cutoff for them and the slab. Atoms count as bonded within 1.22 times the sum of their covalent radii plus 0.1 Å, and hollows of different stacking aren't told apart. Wavenumbers are with the slab held still, so by the reduced mass the stretch of a bond to one of its atoms is too low, by up to about half where that atom is much the lighter.", "search": "The learned potential PET-MAD relaxed 112 starts, which were made by docking it at random sites. It then tried 96 changes to the lowest. Another learned potential relaxed 144 more starts. DFT relaxed 3 of the proposed structures.", "known_errors": ["Against 9 binding energies of H, O and small molecules on Ru, Rh and Ir, derived from measurements, the mean absolute error was 0.33 eV (29% of the mean size) in rev-vdW-DF2, 0.49 (43%) in r²SCAN+rVV10, 0.33 (29%) in optB88-vdW and 0.29 (25%) in RPBE. In rev-vdW-DF2, all of them were too strong. RPBE's error is mostly that of NH₃ and two alkanes, which it binds too weakly or not at all. In rev-vdW-DF2, 7 differences between them of over 0.2 eV (0.61 on average) were 25% off, and 100% had the right sign. So rev-vdW-DF2 missed our pass mark (0.2 eV and 25%, with differences under 50% off and 85% right in sign). Trends between faces are barely tested. No measured case had a halogen, a precursor or a large ligand, or was on Mo or a compound.", "In all 26 whole reactions that were checked against tabulated enthalpies (of metal halides, carbonyls and RuO₄), all four methods put the way from the gaseous precursor to the film too far uphill, by a mean 1.6 to 1.9 eV a molecule (47% to 57% of the mean size). Their spread doesn't show this error, and how it's shared among the steps is unknown.", "A random 75 early fragments were searched again, about three times as hard and from another seed. In rev-vdW-DF2 that found a state over 0.1 eV lower (3% of a mean formation energy) in 6 of them, by at most 0.8 eV. The larger ones among them had had about 50 to 65 starts on PET-MAD, where later ones have 112."], "first_starts_that_became_something_else_on_PET-MAD": {"MoO2(NH)* + Br*": 53, "MoO2N* + Br* + H*": 2}, "formation_energy_eV": {"reaction": "Mo(solid) + HBr(g) + NH3(g) + 2 H2O(g) → MoO2(NH)Br* + 3.5 H2(g)", "rev-vdW-DF2": -4.7, "r²SCAN+rVV10": -5.02, "optB88-vdW": -5.06, "RPBE": -3.06, "range": "2.00 eV, 45% of their mean size (0.36 eV without RPBE)", "signs": "agree"}, "in_rev-vdW-DF2": {"bonded": "Mo to 4 Mo; Br to 1 Mo; N to 1 Mo; O to 1 Mo (×2)", "bonds_to_the_slab_Å": {"Mo1–Mo(s)": [2.72, 2.73, 2.73, 3.04], "Br2–Mo(s)": [2.61], "N3–Mo(s)": [1.96], "O5–Mo(s)": [1.92], "O6–Mo(s)": [1.98]}, "own_bonds_Å": {"Mo1–Br2": 2.77, "Mo1–N3": 1.98, "N3–H4": 1.02, "Mo1–O5": 1.94, "Mo1–O6": 1.84}, "bader_charge_e": -1.72, "bader_charges_e": {"Mo1": 1.52, "Br2": -0.51, "N3": -1.18, "H4": 0.37, "O5": -0.99, "O6": -0.94}, "work_function_eV": {"clean": 4.15, "with_it": 4.52}, "d_band_centre_of_the_bonded_atoms_when_clean_eV": -0.3, "largest_move_of_a_slab_atom_Å": 0.2, "wavenumbers_cm-1": "75 81 130 137 161 222 238 257 314 395 418 483 509 629 670 685 781 3404", "poses_and_their_eV_above_it_on_the_structures_mesh": [["Mo to 4 Mo; Br to 1 Mo; N to 1 Mo; O to 1 Mo (×2)", 0.0], ["Mo to 4 Mo; Br to 1 Mo; N to 1 Mo; O to 1 Mo (×2)", 0.02], ["Mo to 4 Mo; Br to 1 Mo; N to 1 Mo; O to 1 Mo (×2)", 0.18]], "structure_Å": "Mo1 0.00 0.00 1.70; Br2 1.94 1.89 2.29; N3 -1.17 1.58 1.87; H4 -1.38 2.29 2.57; O5 1.53 -1.18 1.81; O6 -1.30 -1.30 1.72; Mo(s) 1.63 1.62 -0.29; Mo(s) -1.35 -1.34 -0.26; Mo(s) 1.58 -1.31 -0.11; Mo(s) -1.29 1.59 -0.09"}, "doubts": ["Some of these results are doubtful; see the notes after them."], "notes_on_the_results": {"doubts": ["It had the program's warning on its electronic state: density in vacuum."]}, "run_times": ["a search for a fragment's poses with the learned potential PET-MAD (114 atoms): 2,132 s on 16 vCPUs (Intel Xeon).", "relaxations with a learned potential, and not DFT (114 atoms): 27 s on one shared H100.", "rev-vdW-DF2 relaxation of a slab, 4 runs (108 to 114 atoms): 56 to 545 s each on 16 vCPUs (AMD EPYC, Intel Xeon).", "rev-vdW-DF2 single point on a slab, with a search for lower electronic states, 3 runs (108 to 114 atoms): 35 to 500 s each on 16 vCPUs (AMD EPYC, Intel Xeon).", "r²SCAN+rVV10 single point on a slab, with a search for lower electronic states, 2 runs (108 to 114 atoms): 332 to 654 s each on 16 vCPUs (Intel Xeon).", "optB88-vdW single point on a slab, with a search for lower electronic states, 2 runs (108 to 114 atoms): 73 to 247 s each on 16 vCPUs (Intel Xeon).", "RPBE single point on a slab, with a search for lower electronic states, 2 runs (108 to 114 atoms): 89 to 180 s each on 16 vCPUs (Intel Xeon).", "rev-vdW-DF2 force constants of an adsorbate by finite differences in the DFT code (114 atoms): 842 s on 16 vCPUs (Intel Xeon)."]}